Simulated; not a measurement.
{"formula": "NaLiMnO3", "space_group": "C2/m", "property": "band gap", "method": {"name": "HSE06, without phonons or spin–orbit coupling", "program": "dft", "known_error": "In our tests on 44 magnetic insulators of 3d metals, HSE06 missed the measured gap, mostly an edge of absorption, by 0.7 eV on average, and was usually too wide."}, "notes": ["The least direct gap is taken within one spin.", "HSE06's band edges were sought on its k-mesh, at points where the ground state's bands lie at or near their edges, and where its own levels pointed to a narrower gap. So a place that symmetry doesn't fix is usually taken from those bands, and is only rough.", "Excitations within a partly filled d shell can absorb light far below this gap.", "Coordinates of k are in the reciprocal axes of the conventional cell.", "The remaining notes are on the crystal's structure and ground state.", "r²SCAN+U can choose the wrong magnetic order, or give one to a crystal that really has none."], "caution": "The crystal's structure or ground state is in some doubt; see the notes after the results.", "structure": {"cell": {"a": 5.058, "b": 8.668, "c": 5.32, "beta": 106.86}, "sites": [["Na", "4g", 0, 0.3424, 0], ["Li", "2a", 0, 0, 0], ["Li", "2d", 0, 0.5, 0.5], ["Mn", "4h", 0, 0.1673, 0.5], ["O", "4i", 0.1928, 0, 0.7133], ["O", "8j", 0.2422, 0.3239, 0.7007]], "relaxed_in": "r²SCAN+U (U = 1.7 eV on Mn)", "starting_structure": "a calculated one, made by putting other elements into a structure from the Materials Project or the Crystallography Open Database and relaxing it with the learned potential PET-OMat"}, "values": {"band_gap_eV": 3.65, "gap_type": "indirect", "valence_top_at": "Γ", "conduction_bottom_at": "near k = (0.73, 0, −0.32)", "least_direct_gap_eV": 3.82, "least_direct_gap_at": "near k = (0.61, 0.03, −0.39)", "sizes_of_the_largest_moments_within_atomic_spheres_μB": {"Mn": 2.67}}, "ground_state": {"method": "r²SCAN+U", "program": "dft", "energy_above_hull_meV_per_atom": 15, "band_gap_eV": 2.4, "magnetic_order": "ferromagnetic", "kind_of_order_is_decided_in_this_method": false}, "notes_on_the_results": {"notes": ["Both edges belong to the majority spin.", "The remaining notes are on the crystal's structure and ground state.", "The magnetic order is undecided, since the lowest states are too close to rank with confidence.", "The gap depends on the order: in r²SCAN+U and on the same k-points, another state, with opposed spins and no net moment, has a gap that is 0.26 eV wider."]}, "run_times": {"this_property": ["HSE06 single point with band energies (12 atoms, 63 k-points, bands at 8 k-points, spin-polarised): 24 s on 16 vCPUs (AMD EPYC)."]}}